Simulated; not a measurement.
{"formula": "IrSn2", "space_group": "Fm-3m", "property": "relaxed structure and ground state", "method": {"name": "revPBE+D3", "program": "dft", "in_general": "The crystal is relaxed with density functional theory in a plane-wave PAW code, using revPBE+D3, with spin. That is revPBE, a GGA functional, with the D3(BJ) correction for dispersion forces. DFT starts from a learned potential's guess (PET-MAD or PET-OMat) where that lies near the starting structure, and from the starting structure too where the guess goes far. A few collinear magnetic orders are tried wherever a moment survives, and the relaxation keeps the starting symmetry unless such an order lowers it. All this is at 0 K, for perfectly ordered crystals, without zero-point energy, spin–orbit coupling or a Hubbard U."}, "values": {"volume_Å3_per_atom": 21.2, "density_g_per_cm3": 11.22, "formation_energy_eV_per_atom": -0.269, "band_gap_eV": 0.0, "magnetic_order": "none"}, "structure": {"cell": {"a": 6.336}, "sites": [["Ir", "4a", 0, 0, 0], ["Sn", "8c", 0.25, 0.25, 0.25]], "relaxed_in": "revPBE+D3", "starting_structure": "a measured one from the Crystallography Open Database", "before_relaxation": {"space_group": "Fm-3m", "cell": {"a": 6.338}, "sites": [["Ir", "4a", 0, 0, 0], ["Sn", "8c", 0.25, 0.25, 0.25]]}}, "measured": ["Measured at an unlisted temperature: a = 6.338 Å (Wyckoff, Crystal Structures, volume 1, 1963; COD 9009019). The relaxed volume is 0.1% smaller."], "notes_on_the_results": {"notes": ["Relaxed IrSn₂: space group Fm-3m, 3 atoms in the primitive cell, 21.20 Å³ per atom, 11.22 g/cm³", "Neighbours: Ir has 8 Sn at 2.74 Å [cube]. Sn has 4 Ir at 2.74 Å and 6 Sn at 3.17 Å.", "Formation energy: −0.269 eV per atom, from fcc Ir (space group Fm-3m) and white Sn (space group I4_1/amd; revPBE+D3 puts this form 96 meV per atom lower than grey Sn).", "Magnetism: no moments. No lower state came from starting with parallel spins.", "Band gap (revPBE+D3): none, so it is a metal. The density of states at the Fermi level, averaged over about 0.1 eV, is 0.43 per eV per atom."]}, "run_times": {"this_calculation": ["revPBE+D3 single point, 4 runs (3 atoms): from 3 s (5×5×5 k-mesh, spin-polarised) to 7 s (8×8×8 k-mesh, light settings) on 4 vCPUs (Intel Xeon), summing to 18 s.", "revPBE+D3 relaxation, 2 runs (3 atoms): 5 s (8×8×8 k-mesh, 5 steps) and 7 s (15×15×15 k-mesh, 4 steps) on 4 vCPUs (Intel Xeon).", "revPBE+D3 single point with band energies (3 atoms, 9×9×9 k-mesh, bands at 132 k-points): 5 s on 4 vCPUs (Intel Xeon).", "s-dftd3, D3 dispersion energies at several volumes (3 atoms): 1 s on 4 vCPUs (Intel Xeon).", "Together these used 2.4 vCPU-minutes."]}}